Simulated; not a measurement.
{"formula": "Lu", "space_group": "P6_3/mmc", "property": "relaxed structure and ground state", "method": {"name": "rev-vdW-DF2", "program": "VASP 6.6.1", "in_general": "The crystal is relaxed with density functional theory in VASP, a plane-wave PAW code, using rev-vdW-DF2, a nonlocal van der Waals functional, with spin. DFT starts from a learned potential's guess (PET-MAD or PET-OMat) where that lies near the starting structure, and from the starting structure too where the guess goes far. A few collinear magnetic orders are tried wherever a moment survives, and the relaxation keeps the starting symmetry unless such an order lowers it. All this is at 0 K, for perfectly ordered crystals, without zero-point energy, spin–orbit coupling or a Hubbard U. VASP gives the energies, forces and stresses, and our own optimiser moves the atoms and the cell, with the stress corrected for the finite cutoff."}, "structure": {"cell": {"a": 3.465, "c": 5.384}, "sites": [["Lu", "2c", "1/3", "2/3", 0.25]], "relaxed_in": "rev-vdW-DF2", "starting_structure": "a measured one from the Crystallography Open Database", "before_relaxation": {"space_group": "P6_3/mmc", "cell": {"a": 3.51, "c": 5.567}, "sites": [["Lu", "2c", "1/3", "2/3", 0.25]]}}, "values": {"volume_Å3_per_atom": 28.0, "density_g_per_cm3": 10.38, "formation_energy_eV_per_atom": 0.0, "band_gap_eV": 0.0, "magnetic_order": "none"}, "measured": ["Measured at an unlisted temperature: a = 3.510 Å and c = 5.567 Å (Harris and Raynor, Journal of the Less-Common Metals 17, 336, 1969; COD 1538083). The relaxed volume is 5.8% smaller."], "notes_on_the_results": {"notes": ["Relaxed Lu: space group P6_3/mmc, 2 atoms in the primitive cell, 28.00 Å³ per atom, 10.38 g/cm³", "Neighbours: Lu has 12 Lu (6 at 3.35 and 6 at 3.47 Å) [anticuboctahedron].", "Formation energy: 0.000 eV per atom, from hcp Lu (space group P6_3/mmc).", "Magnetism: no moments. No lower state came from starting with parallel or opposed spins.", "Band gap (rev-vdW-DF2): none, so it is a metal. The density of states at the Fermi level, averaged over about 0.1 eV, is 1.61 per eV per atom."]}, "run_times": {"this_calculation": ["VASP, rev-vdW-DF2 single point, 7 runs (light settings): from 20 s (2 atoms, 108 k-points, spin-polarised) to 1.8 min (4 atoms, 504 k-points, spin-polarised) on 16 vCPUs, summing to 5.7 min.", "The learned potential PET-OMat, finite-difference Hessian to precondition DFT's relaxation, 2 runs (2 atoms): 8 to 13 s each on 4 vCPUs (Intel Xeon).", "VASP, rev-vdW-DF2 relaxation, 2 runs (2 atoms): 93 s (1,008 k-points, 4 steps) and 2.1 min (2,250 k-points, 3 steps) on 16 vCPUs.", "VASP, rev-vdW-DF2 single point with band energies (2 atoms, 968 k-points, bands at 174 k-points): 35 s on 16 vCPUs (Intel Xeon).", "Together these used 2.7 vCPU-hours."]}}